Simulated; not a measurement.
{"formula": "CuIrO4", "space_group": "Cmmm", "property": "relaxed structure and formation energy", "method": {"name": "r²SCAN", "program": "Our DFT code, and our DFT code for spin–orbit coupling, in r²SCAN's locally collinear form", "known_error": "On oxides and halides in our tests, it missed measured formation enthalpies by 0.07 eV per atom and volumes by 1% on average. Its competing phases and elements may have used any of our builds. Put on one zero, their energies agreed within 0.13 meV per atom in nine of ten, but about one magnetic run in fifty ended in another state."}, "notes": ["A learned potential took the relaxation's first steps, and DFT finished it. No distortion of lower symmetry was looked for, except any that an order of spins or orbitals brings, so the crystal may be unstable against one.", "The values with spin–orbit coupling rest on a further run, with no atom moved and the spins started along c. All the others leave it out. In our tests on six compounds, our DFT code and VASP differed by 0.01 eV per atom on average in the coupling's effect on the formation energy.", "The hull is built from a list of measured and predicted phases of these elements, in the same method. Most of those were relaxed by a learned potential and then loosely by DFT, which in a few left the potential's cell as it was.", "In our tests the cohesive energies of 22 transition metals missed by 0.4 eV per atom on average, and a compound carries its elements' errors in proportion.", "The states at the Fermi level are averaged over about 0.1 eV.", "A label such as O1 counts that element's sites, in the structure's order.", "The formation energy is relative to fcc Cu, fcc Ir and O₂ molecules.", "r²SCAN binds monovalent Cu in oxides too weakly against divalent Cu and the metal, by about 0.1 eV for each Cu atom in our test against measurement. So it makes Cu₂O unstable against CuO and Cu, though the real one is stable.", "Without a U, r²SCAN can turn an insulating oxide or halide with moments into a metal.", "The magnetic orders were compared without spin–orbit coupling, which is strong on Ir, and can change which is lowest.", "r²SCAN can give a metal moments that are too large, or that the real one lacks, and can choose the wrong order."], "structure": {"cell": {"a": 6.246, "b": 6.329, "c": 3.103}, "sites": [["Cu", "2a", 0, 0, 0], ["Ir", "2c", 0.5, 0, 0.5], ["O", "4h", 0.203, 0, 0.5], ["O", "4i", 0, 0.3064, 0]], "relaxed_in": "r²SCAN", "before_relaxation": {"source": "a calculated one, made by putting other elements into a structure from the Materials Project or the Crystallography Open Database and relaxing it with the learned potential PET-OMat", "space_group": "Cmmm", "cell": {"a": 6.322, "b": 6.484, "c": 3.141}, "sites": [["Cu", "2a", 0, 0, 0], ["Ir", "2c", 0.5, 0, 0.5], ["O", "4h", 0.2052, 0, 0.5], ["O", "4i", 0, 0.3097, 0]]}}, "values": {"formation_energy_eV_per_atom": -0.741, "energy_above_hull_meV_per_atom": 21, "cohesive_energy_eV_per_atom": 4.47, "band_gap_eV": 0.0, "states_at_fermi_level_per_eV_per_atom": 0.4, "unenhanced_sommerfeld_coefficient_mJ_per_K2_per_mol_of_atoms": 0.95, "density_g_per_cm3": 8.66, "volume_Å3_per_atom": 10.22, "magnetic_order": "antiferromagnetic", "net_moment_μB_per_formula_unit": 0.0, "formation_energy_with_spin_orbit_eV_per_atom": -0.759, "band_gap_with_spin_orbit_eV": 0.0, "states_at_fermi_level_with_spin_orbit_per_eV_per_atom": 0.38, "dimensions_of_bonding": 3, "is_polar": false, "nearest_neighbours_Å": {"Ir–O": 1.86, "Cu–O": 1.94}, "neighbours": {"Cu": "6 O (2 at 1.94 and 4 at 2.00 Å) [CuO₆ octahedron, angles 79 to 101°]", "Ir": "6 O (2 at 1.86 and 4 at 1.98 Å) [IrO₆ octahedron, angles 77 to 103°]", "O1": "1 Ir at 1.86 Å and 2 Cu at 2.00 Å", "O2": "1 Cu at 1.94 Å and 2 Ir at 1.98 Å"}, "shortest_distances_of_other_pairs_Å": {"Cu–Cu": 3.1, "Ir–Ir": 3.1, "Cu–Ir": 3.49}, "lowest_mixture_of_other_formulas": [{"formula": "CuIr2O6", "space_group": "P4_2/mnm", "share_of_atoms": 0.75, "formation_energy_eV_per_atom": -0.84, "structure_is_by_analogy": true}, {"formula": "Cu3O4", "space_group": "P2_1/c", "share_of_atoms": 0.194, "formation_energy_eV_per_atom": -0.668, "structure_is_by_analogy": true}, {"formula": "O2", "space_group": "C2/m", "share_of_atoms": 0.056, "formation_energy_eV_per_atom": -0.028, "structure_is_from": "the Materials Project"}], "energy_above_that_mixture_meV_per_atom": 21}, "notes_on_the_results": {"notes": ["Through its 6 O, Cu shares edges with 2 Cu, and corners with 8 Ir. Through its 6 O, Ir shares edges with 2 Ir, and corners with 8 Cu.", "Another structure of this formula, one from Alexandria in space group I4_1md, lies 9 meV per atom below the crystal. That structure has a formation energy of −0.750 eV per atom and 10.2 Å³ per atom, and is listed with 12 atoms in its primitive cell. On its own mesh of k-points, that structure's gap is zero in r²SCAN (a full calculation may find another magnetic order, and a gap that differs by about 1 eV).", "With spin–orbit coupling, Ir's spin density can point many ways within each atom, and r²SCAN has no unique form for that. The run with it takes the locally collinear form, which follows the spin's direction at each point. The gap and Ir's spin can depend strongly on that choice, and on the code. The projected form, which is our DFT code's default and takes only the spin along one axis, tends to give narrower gaps, and the multicollinear form wider ones. None is known to be the most accurate. We haven't tested this form's energies or densities of states against another code."]}, "run_times": {"relaxation_and_ground_state": ["The learned potential PET-MAD, first guess at the structure, which DFT may not use (6 atoms): 11 s on 4 vCPUs (Intel Xeon).", "Our DFT code, r²SCAN single point, 14 runs: from 6 s (6 atoms, 300 k-points, light settings) to 21 s (6 atoms, 1,440 k-points, spin-polarised) on 4 vCPUs (AMD EPYC), summing to 2.6 min.", "Our DFT code, r²SCAN single point, 5 runs (spin-polarised): from 9 s to 25 s (both of those: 12 atoms, 720 k-points) on 16 vCPUs (AMD EPYC), summing to 76 s.", "Our DFT code, r²SCAN relaxation, 4 runs (spin-polarised): from 11 s (6 atoms, 600 k-points, 7 steps) to 25 s (12 atoms, 288 k-points, 7 steps) on 16 vCPUs (AMD EPYC), summing to 68 s.", "Our DFT code, r²SCAN single point with band energies (12 atoms, 720 k-points, bands at 307 k-points, spin-polarised): 18 s on 16 vCPUs (AMD EPYC).", "Our DFT code, r²SCAN single point (12 atoms, 250 k-points, with the density of states on a finer mesh, spin-polarised): 65 s on 4 vCPUs (Intel Xeon).", "Our DFT code, r²SCAN+SOC single point (12 atoms, 250 k-points, with the density of states on a finer mesh): 17 min on 4 vCPUs (Intel Xeon).", "Together these used 2.1 vCPU-hours."]}}